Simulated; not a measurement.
{"formula": "RbBeCl3", "space_group": "Cmc2_1", "property": "refractive index and optical absorption", "method": {"name": "r²SCAN+rVV10 by independent particles, moved to HSE06's gap, without excitons, local fields, phonons or spin–orbit coupling", "program": "dft", "known_error": "In our tests on 54 crystals with direct gaps over 1.2 eV, it missed the refractive index measured below the gap by 3% on average, while Abbe numbers were about a quarter too high, and absorption near the edge was often only half the measured."}, "notes": ["The onsets rest on HSE06's gap, which is too narrow in such halides, and leave out excitons, which lower a real edge and so take back part of that error. In our tests on five, that gap lay from 1.5 eV under the measured edge of absorption to 0.3 above it.", "The remaining notes are on the crystal's structure and ground state.", "The gap of a halide in r²SCAN+rVV10 is typically 25 to 35% too narrow, by our tests."], "caution": "The crystal's structure or ground state is in some doubt; see the notes after the results.", "values": {"refractive_index_at_long_wavelengths": 1.65, "electronic_permittivity": 2.71, "refractive_index_at_589_nm": 1.66, "refractive_index_at_589_nm_by_polarisation": {"along a": 1.67, "along b": 1.65, "along c": 1.66}, "birefringence_at_long_wavelengths": 0.015, "birefringence_at_589_nm": 0.016, "abbe_number": 56, "onset_of_direct_absorption_at_1_per_μm_eV": 7.21, "onset_above_band_gap_eV": 0.3, "onset_of_direct_absorption_at_10_per_μm_eV": 7.97, "direct_absorption_at_589_nm_per_μm": 0, "efficiency_of_an_ideal_solar_cell_0.5_μm_thick_by_direct_absorption_percent": 0.0}, "structure": {"cell": {"a": 6.861, "b": 12.786, "c": 5.731}, "sites": [["Rb", "4a", 0, 0.1321, 0], ["Be", "4a", 0, 0.4259, 0.0963], ["Cl", "4a", 0, 0.4238, 0.4668], ["Cl", "8b", 0.2471, 0.3573, 0.0033]], "relaxed_in": "r²SCAN+rVV10", "starting_structure": "a calculated one from the Alexandria database"}, "ground_state": {"method": "r²SCAN+rVV10", "program": "dft", "energy_above_hull_meV_per_atom": 11, "magnetic_order": "none"}, "notes_on_the_results": {"notes": ["Every transition is moved up by 0.76 eV, which makes the least direct gap 7.07 eV, as in HSE06. The band gap in HSE06 is 6.91 eV, and without phonons nothing is absorbed between the two.", "The transition across r²SCAN+rVV10's least direct gap, at Γ, is weak: its Kane energy 2|p|²/m is 0.25 eV, as a mean over polarisations (0.76 along a, 0.00 along b and 0.00 along c). The first transition at that point whose mean Kane energy is 1 eV or more lies 0.07 eV higher.", "Some polarisation reaches 1 per μm at 7.15 eV, and at 7.36 eV all of them do, a spread of 0.21 eV. By axis, it is first reached at 7.32 eV along a, 7.36 eV along b and 7.15 eV along c.", "Up to 14 eV, the mean ε₂, smoothed by 0.1 eV, has peaks of 4.8 at 10.4 eV and 4.8 at 11.0 eV.", "The remaining notes are on the crystal's structure and ground state.", "The crystal lies 11 meV per atom above another structure of this formula, one from OQMD in space group C2/m."]}, "run_times": {"this_property": ["HSE06 single point with band energies (10 atoms, 32 k-points, bands at 3 k-points): 16 s on 16 vCPUs (Intel Xeon).", "r²SCAN+rVV10 single point with independent-particle optics (10 atoms, 80 k-points, 82 bands, k·p interpolation between the k-points): 47 s on 4 vCPUs (Intel Xeon).", "r²SCAN+rVV10 single point with independent-particle optics (10 atoms, 80 k-points, 1 k-point for the optics, 30 empty bands): 28 s on 4 vCPUs (Intel Xeon).", "Together these used 9.3 vCPU-minutes."]}}